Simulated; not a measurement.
{"formula": "Cd4Te3Se", "space_group": "P-43m", "property": "large polarons", "method": {"name": "r²SCAN+rVV10, by Fröhlich's model and Feynman's solution of it, from the band masses, the Born charges and the vibrations at Γ, with the response to a field in r²SCAN", "program": "dft", "known_error": "In our tests on six simple semiconductors and halides, the electrons' coupling lay within 20% of the value that follows from measurements in five (listed by Devreese, arXiv:cond-mat/0004497) and was half of it in CuCl (whose measured phonon we took from memory), and holes, edges of d or f bands and compounds of Pb, Bi or Po weren't tested."}, "notes": ["Spin–orbit coupling is left out. Where the edge is made of the p, d or f levels of Te or Se, it can change a mass severalfold, and the other values change with the mass.", "Masses are in electron masses, at the polar phonons' energy from each band edge, and α is the Fröhlich coupling. The model leaves out short-range forces, which can trap a carrier whatever its α.", "The remaining notes are on the crystal's structure and ground state.", "Without spin–orbit coupling, a narrow gap in r²SCAN+rVV10 of a compound of Sb, Te, Hg or Tl can be too wide as well as too narrow.", "With spin–orbit coupling a gap in r²SCAN+rVV10 is usually too narrow, so it needn't be nearer the real one than the gap without."], "caution": "Some of these results are doubtful; see the notes after them.", "values": {"electron_frohlich_coupling": 0.306, "electron_polaron_binding_meV": 6.7, "electron_polaron_mass_m_e": 0.094, "hole_frohlich_coupling": 0.772, "hole_polaron_binding_meV": 17, "hole_polaron_mass_m_e": 0.75, "mean_longitudinal_polar_phonon_meV": 22}, "structure": {"cell": {"a": 6.414}, "sites": [["Cd", "4e", 0.2409, 0.2409, 0.2409], ["Te", "3c", 0, 0.5, 0.5], ["Se", "1a", 0, 0, 0]], "relaxed_in": "r²SCAN+rVV10", "starting_structure": "an ordered model of a disordered alloy, made by putting other elements into a structure from the Materials Project or the Crystallography Open Database and relaxing it with the learned potential PET-OMat"}, "ground_state": {"method": "r²SCAN+rVV10", "program": "dft", "energy_above_hull_meV_per_atom": 11, "magnetic_order": "none"}, "notes_on_the_results": {"notes": ["ε∞ is 7.32 and ε₀ is 10.5, and 1/ε∞ − 1/ε₀, as a mean over directions, is 0.0410. The longitudinal polar modes that screen most lie at about 21 meV.", "Electrons, at Γ: the conductivity mass is 0.089, and α uses ⟨√m⟩² = 0.089. Summed over the polar modes, α is 0.31, and with a mean phonon of 22 meV the length √(ħ/2mω) is 44.3 Å. The polaron is bound by 6.7 meV, and its mass is 0.094.", "Holes, at Γ: the conductivity mass is 0.65, and α uses ⟨√m⟩² = 0.57, over 3 bands. Summed over the polar modes, α is 0.77, and with a mean phonon of 22 meV the length √(ħ/2mω) is 17.6 Å. The polaron is bound by 17.0 meV, and its mass is 0.75. By direction and band, the masses run from about 0.078 to 2.3 or more, so one mass stands for them only roughly.", "With so narrow a calculated gap, ε∞ and a light band's mass can be far off, and the polarons' values with them."]}, "run_times": {"this_property": ["r²SCAN+rVV10 finite-difference Γ-point phonons with their ground state (8 atoms, 5×5×5 k-mesh): 41 s on 16 vCPUs (AMD EPYC).", "r²SCAN DFPT permittivity and Born charges with their ground state (8 atoms, 5×5×5 k-mesh, 7×7×7 k-mesh for the density and further k-points of its own for the field's response): 41 s on 16 vCPUs (AMD EPYC).", "r²SCAN+rVV10 single point with band energies (8 atoms, 32 k-points, bands at 49 k-points): 21 s on 4 vCPUs (AMD EPYC).", "Together these used 23 vCPU-minutes."]}}